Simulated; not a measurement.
{"formula": "Na4Sc3NpSe8", "space_group": "R-3m", "property": "Bader charges", "method": {"name": "r²SCAN, with Bader's analysis of the density", "program": "our DFT code", "known_error": "In our tests on over 100 crystals, our DFT code's and VASP's mean charges of an element differed by 0.01 e in the median, and by about 0.3 e at most, in perchlorates, where our DFT code's match a calculation with all the electrons."}, "notes": ["A Bader charge is not an oxidation state: in a salt it's usually smaller, and in an alloy it also counts how the atoms share the space.", "Our own script averages the atoms' charges, and gives any maximum of the density on a bond between two like atoms of a non-metal or metalloid to those atoms.", "The values leave out spin–orbit coupling.", "The remaining notes are on the crystal's structure and ground state.", "A partly filled 5f shell has several states in r²SCAN, and a calculation can end in one that is up to 0.1 eV per atom above the lowest, with another gap and another ranking of the magnetic orders.", "The ground state's moments on neptunium are the spins alone, without the orbital moments that spin–orbit coupling brings. The real moments on neptunium, and their order, may be quite different, or they may vanish.", "r²SCAN puts the filled 5f levels of neptunium too high and the empty ones too low, so the real gap may be much wider than r²SCAN's.", "With spin–orbit coupling a gap in r²SCAN is usually too narrow, so it needn't be nearer the real one than the gap without.", "r²SCAN can choose the wrong magnetic order, or give one to a crystal that really has none."], "caution": "The crystal's structure or ground state is in some doubt; see the notes after the results.", "structure": {"cell": {"a": 8.03, "c": 20.691}, "sites": [["Na", "3a", 0, 0, 0], ["Na", "9e", 0.5, 0, 0], ["Sc", "9d", 0.5, 0, 0.5], ["Np", "3b", 0, 0, 0.5], ["Se", "6c", 0, 0, 0.2393], ["Se", "18h", 0.1586, 0.8414, 0.0916]], "relaxed_in": "r²SCAN", "starting_structure": "a calculated one from the Alexandria database"}, "values": {"mean_charges_e": {"Na": 0.86, "Sc": 1.82, "Np": 1.78, "Se": -1.34}, "mean_basin_volumes_Å3": {"Na": 9.6, "Sc": 11.1, "Np": 21.0, "Se": 36.6}}, "ground_state": {"method": "r²SCAN", "program": "our DFT code", "energy_above_hull_meV_per_atom": 18, "magnetic_order": "antiferromagnetic"}, "notes_on_the_results": {"notes": ["The remaining notes are on the crystal's structure and ground state.", "The ground state's band edges weren't searched for again with spin–orbit coupling, so its gap with that may be too wide."]}, "run_times": {"this_property": ["Our DFT code, r²SCAN single point with Bader charges (32 atoms, 64 k-points, spin-polarised): 12 min on 16 vCPUs (Intel Xeon)."]}}